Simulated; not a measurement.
{"formula": "Zr2Pd", "space_group": "I4/mmm", "property": "phonon spectrum", "method": {"name": "harmonic phonons by finite displacements in r²SCAN", "program": "Our DFT code for the forces and phonopy 4.13 for the interpolation, with our own scripts for the force constants and sums", "known_error": "In our tests on crystals that r²SCAN makes metals without moments, the entropy at 298 K was typically 2% from the measured one and at worst 13% too low (13 crystals), the highest optical frequency at Γ, without any longitudinal shift, typically 4% and at worst 14% (14), and the zone's boundary wasn't tested."}, "notes": ["The force constants are from frozen waves at 13 distinct wavevectors, on a superlattice that is at least 13 Å across.", "The electrons are smeared by 0.15 eV, which weakens any anomaly that comes from the Fermi surface.", "The sums over the modes are given whether or not the crystal survives to each temperature, and leave out anharmonicity, thermal expansion and the electrons' part.", "The k-points can move a metal's low modes far: in our tests a denser mesh raised one by half in one metal, and made a large imaginary one real in another.", "An instability that the Fermi surface causes between the calculated wavevectors could be missed, as could a weak one to a uniform strain.", "The Debye temperature is that of a Debye spectrum with the same mean frequency, and can lie far from the usual one, which rests on the sound waves.", "The dispersion's lines are in the reciprocal axes of the conventional cell, and run from Γ up to the wave that doubles the primitive cell. A point with * is interpolated, which is least sure for the lowest branches, and can make a real mode imaginary.", "Wavevectors q are in the reciprocal axes of the conventional cell."], "caution": "The crystal's structure or ground state is in some doubt; see the notes after the results.", "structure": {"cell": {"a": 3.333, "c": 10.812}, "sites": [["Zr", "4e", 0, 0, 0.3436], ["Pd", "2a", 0, 0, 0]], "relaxed_in": "r²SCAN", "starting_structure": "a measured one from the Crystallography Open Database"}, "values": {"has_imaginary_modes": false, "highest_frequency_cm-1": 229, "optical_frequencies_at_gamma_cm-1": [116, 116, 121, 167, 167, 229], "frequencies_at_zone_boundary_cm-1": {"q = (1/2, 0, 1/2)": [51, 80, 90, 117, 125, 131, 153, 210, 220], "q = (1/2, 1/2, 0)": [67, 75, 79, 149, 176, 176, 177, 209, 210], "q = (0, 0, 1)": [74, 74, 86, 86, 86, 142, 174, 174, 208]}, "dispersion_cm-1": {"(ζ, 0, 0)": {"ζ = 0": [0, 0, 0, 116, 116, 121, 167, 167, 229], "ζ = 1/4*": [56, 69, 81, 95, 121, 142, 157, 193, 214], "ζ = 1/2": [55, 68, 90, 125, 130, 132, 148, 203, 222], "ζ = 3/4*": [48, 57, 87, 88, 134, 146, 163, 195, 210], "ζ = 1": [74, 74, 86, 86, 86, 142, 174, 174, 208]}, "(ζ, ζ, 0)": {"ζ = 0": [0, 0, 0, 116, 116, 121, 167, 167, 229], "ζ = 1/8*": [41, 49, 77, 103, 118, 124, 174, 176, 223], "ζ = 1/4": [65, 79, 79, 92, 146, 163, 184, 189, 208], "ζ = 3/8*": [68, 73, 80, 124, 168, 178, 184, 203, 208], "ζ = 1/2": [67, 75, 79, 149, 176, 176, 177, 209, 210]}, "(0, 0, ζ)": {"ζ = 0": [0, 0, 0, 116, 116, 121, 167, 167, 229], "ζ = 1/4*": [22, 22, 33, 114, 114, 124, 169, 169, 226], "ζ = 1/2": [42, 42, 61, 107, 107, 131, 172, 172, 218], "ζ = 3/4*": [61, 61, 80, 96, 96, 138, 174, 174, 210], "ζ = 1": [74, 74, 86, 86, 86, 142, 174, 174, 208]}}, "density_of_states": {"bin_width_cm-1": 20, "percent_of_modes": [0, 1, 6, 18, 11, 8, 10, 10, 11, 9, 15, 1]}, "mean_frequency_cm-1": 132, "mean_frequency_by_element_cm-1": {"Zr": 157, "Pd": 84}, "debye_temperature_of_the_mean_frequency_K": 254, "widest_gap_cm-1": 0, "zero_point_energy_meV_per_atom": 24.6, "vibrational_free_energy_meV_per_atom": {"50 K": 24, "100 K": 19, "200 K": -5, "298 K": -40, "600 K": -192, "1000 K": -453}, "vibrational_entropy_J_per_K_mol_atoms": {"50 K": 5.2, "100 K": 15.1, "200 K": 29.6, "298 K": 39.0, "600 K": 56.1, "1000 K": 68.7}, "isochoric_heat_capacity_J_per_K_mol_atoms": {"50 K": 9.9, "100 K": 18.3, "200 K": 22.9, "298 K": 24.0, "600 K": 24.7, "1000 K": 24.9}, "isochoric_specific_heat_at_298_K_J_per_g_K": 0.249, "mean_on_site_force_constant_N_per_m": {"Zr": 144, "Pd": 49}, "rms_displacement_along_one_axis_at_298_K_Å": {"Zr": 0.077, "Pd": 0.112}, "rms_displacement_along_one_axis_at_0_K_Å": {"Zr": 0.037, "Pd": 0.046}, "rms_displacement_by_axis_at_298_K_Å": {"Zr": {"c": 0.082, "perpendicular to c": 0.074}, "Pd": {"c": 0.108, "perpendicular to c": 0.115}}}, "ground_state": {"method": "r²SCAN", "program": "our DFT code", "energy_above_hull_meV_per_atom": 0, "magnetic_order": "none"}, "notes_on_the_results": {"notes": ["The zone's boundary is listed only where a wave doubles the cell. The softest mode there has 81% of its kinetic energy on Pd and 19% on Zr. Pd moves furthest.", "The spectrum has no gap wider than 6 cm⁻¹.", "The remaining notes are on the crystal's structure and ground state.", "Only estimates put some other structures of this formula higher, so one may still be lower. They rest partly on a stored DFT result in VASP's r²SCAN, shifted by a fit to the scale of our DFT code's r²SCAN, and partly on a structure that a learned potential relaxed, and DFT didn't."]}, "run_times": {"this_property": ["Our DFT code, r²SCAN single point (3 atoms, 2,304 k-points): 11 s on 4 vCPUs (AMD EPYC).", "Our DFT code, r²SCAN single point, 35 runs: from 15 s (3 atoms, 2,304 k-points) to 94 s (12 atoms, 576 k-points) on 16 vCPUs, summing to 29 min.", "phonopy, phonon spectrum and thermal properties from given force constants (3 atoms): 2 s on 4 vCPUs (AMD EPYC).", "phonopy, phonon density of states from given force constants (3 atoms): 2 s on 4 vCPUs (AMD EPYC).", "phonopy, phonon dispersion from given force constants (3 atoms): 2 s on 4 vCPUs (AMD EPYC).", "Together these used 7.8 vCPU-hours."]}}